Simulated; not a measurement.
{"formula": "MgFe2O4", "space_group": "Imma", "property": "relaxed structure and formation energy", "method": {"name": "r²SCAN+U (U = 2.5 eV on Fe)", "program": "dft", "known_error": "On oxides and halides with a U in our tests, it missed measured formation enthalpies by 0.03 eV per atom and volumes by 1% on average. Its competing phases and elements may have used any of our builds. Put on one zero, their energies agreed within 0.13 meV per atom in nine of ten, but about one magnetic run in fifty ended in another state."}, "notes": ["A learned potential took the relaxation's first steps, and DFT finished it. No distortion of lower symmetry was looked for, except any that an order of spins or orbitals brings, so the crystal may be unstable against one.", "The hull is built from a list of measured and predicted phases of these elements, in the same method. Most of those were relaxed by a learned potential and then loosely by DFT, which in a few left the potential's cell as it was.", "The energies of the metals with a U, and of O₂, F₂ and Cl₂, each have a shift that is fitted to measured formation enthalpies.", "A label such as Fe1 counts that element's sites, in the structure's order.", "The formation energy is relative to hcp Mg, Fe's fitted energy and O₂'s fitted energy.", "The relaxed crystal is itself among the listed phases, one from the Materials Project.", "In our tests on oxides, the gap in r²SCAN with a U missed measured ones by 0.5 eV on average, and was about as often too wide as too narrow.", "r²SCAN+U can choose the wrong magnetic order, or give one to a crystal that really has none."], "structure": {"cell": {"a": 5.928, "b": 5.93, "c": 8.367}, "sites": [["Mg", "4a", 0, 0, 0], ["Fe", "4c", 0.25, 0.25, 0.25], ["Fe", "4e", 0, 0.25, 0.6194], ["O", "8h", 0, 0.0133, 0.2483], ["O", "8i", 0.2406, 0.25, 0.0117]], "relaxed_in": "r²SCAN+U (U = 2.5 eV on Fe)", "before_relaxation": {"source": "a calculated one from the Materials Project", "space_group": "Imma", "cell": {"a": 5.792, "b": 5.824, "c": 8.261}, "sites": [["Mg", "4a", 0, 0, 0], ["Fe", "4c", 0.25, 0.25, 0.25], ["Fe", "4e", 0, 0.25, 0.6165], ["O", "8h", 0, 0.0233, 0.249], ["O", "8i", 0.2409, 0.25, 0.0176]]}}, "values": {"formation_energy_eV_per_atom": -2.107, "energy_above_hull_meV_per_atom": 0, "band_gap_eV": 1.83, "gap_is_direct": false, "least_direct_gap_eV": 2.28, "density_g_per_cm3": 4.52, "volume_Å3_per_atom": 10.5, "magnetic_order": "ferrimagnetic", "kind_of_order_is_decided_in_this_method": true, "net_moment_μB_per_formula_unit": 0.0, "dimensions_of_bonding": 3, "is_polar": false, "nearest_neighbours_Å": {"Fe–O": 1.89, "Mg–O": 2.06}, "neighbours": {"Mg": "6 O (4 at 2.06 and 2 at 2.08 Å) [MgO₆ octahedron, angles 86 to 94°]", "Fe1": "6 O (2 at 1.99 and 4 at 2.04 Å) [FeO₆ octahedron, angles 87 to 93°]", "Fe2": "4 O (2 at 1.89 and 2 at 1.91 Å) [FeO₄ tetrahedron]", "O1": "3 Fe (1 at 1.91 and 2 at 2.04 Å) and 1 Mg at 2.08 Å", "O2": "2 Fe at 1.89 and 1.99 Å and 2 Mg at 2.06 Å"}, "shortest_distances_of_other_pairs_Å": {"Mg–Fe": 2.96, "Fe–Fe": 2.96, "Mg–Mg": 2.96}, "lowest_mixture_of_other_formulas": [{"formula": "Fe2O3", "space_group": "R-3c", "share_of_atoms": 0.714, "formation_energy_eV_per_atom": -1.703, "structure_is_from": "the Materials Project"}, {"formula": "MgO", "space_group": "Fm-3m", "share_of_atoms": 0.286, "formation_energy_eV_per_atom": -3.047, "structure_is_from": "the Materials Project"}], "energy_above_that_mixture_meV_per_atom": -20}, "measured": ["Measured on MgFe2O4 (spinel, Fd-3m): density 4.52 g/cm³ (X-ray density).", "Measured on MgFe2O4 (spinel, Fd-3m): density 4.52 g/cm³ (given as specific gravity).", "Measured on MgFe2O4 (α, cubic, Fd-3m): formation enthalpy -1428 kJ/mol.", "Measured on MgFe2O4 (magnesioferrite, inverse spinel, Fd-3m): formation enthalpy -1427 kJ/mol (298 K).", "Measured on MgFe2O4 (Fd-3m): formation enthalpy -341.4 kcal/mol (298 K).", "Measured on MgFe2O4 (spinel, Fd-3m): saturation moment per atom 0.157 μB (extrapolated to 0 K).", "Measured on MgFe2O4 (spinel, Fd-3m): saturation moment per atom 0.157 μB (0 K).", "Measured on MgFe2O4 (P4122): volume 9.98 Å³/atom (diffraction)."], "notes_on_the_results": {"notes": ["Through its 6 O, Mg shares edges with 2 Mg and 4 Fe, and corners with 6 Fe. Through its 6 O, Fe1 shares edges with 4 Mg and 2 Fe, and corners with 6 Fe (Fe–O–Fe 124°). Through its 4 O, Fe2 shares corners with 6 Mg and 6 Fe (Fe–O–Fe 124°).", "Another structure of this formula, one from the Materials Project in space group P4_122, lies 4 meV per atom below the crystal, which counts as a tie, and has nearly the same volume.", "Occupations of the d shells' natural orbitals, out of 1 for each spin, with U = 2.5 eV on Fe: Fe1, majority 1.00 × 3, 0.99, 0.98 and minority 0.28, 0.27, 0.10 × 2, 0.08; Fe2, majority 1.00 × 2, 0.99 × 3 and minority 0.21 × 2, 0.20, 0.12 × 2.", "The band gap runs from the top of the valence bands at Γ in the spin of the positive moments to the bottom of the conduction bands at Γ in the other. The least direct gap within one spin lies at Γ."]}, "run_times": {"relaxation_and_ground_state": ["The learned potential PET-OMat, first guess at the structure, which DFT may not use (14 atoms): 10 s on 4 vCPUs (AMD EPYC).", "r²SCAN+U single point, 15 runs: from 6 s (14 atoms, 48 k-points, light settings) to 20 s (28 atoms, 24 k-points, spin-polarised, light settings) on 4 vCPUs (AMD EPYC), summing to 3.4 min.", "r²SCAN+U single point, 3 runs (spin-polarised): from 9 s (28 atoms, 32 k-points, light settings) to 11 s (14 atoms, 300 k-points) on 16 vCPUs (AMD EPYC), summing to 31 s.", "r²SCAN+U relaxation, 2 runs (14 atoms, 4×4×4 k-mesh, spin-polarised): 8 s (6 steps) and 10 s (7 steps) on 16 vCPUs (AMD EPYC).", "r²SCAN+U single point with band energies, 2 runs (14 atoms, 300 k-points, spin-polarised): 10 s (bands at 4 k-points) and 15 s (bands at 93 k-points) on 16 vCPUs (AMD EPYC).", "Together these used 34 vCPU-minutes."]}}